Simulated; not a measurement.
{"formula": "K2CeBr2Cl4", "space_group": "C2/m", "property": "band gap under pressure", "method": {"name": "r²SCAN+rVV10, from cells of slightly less and more volume with the shape and atoms relaxed, at 0 K", "program": "dft", "known_error": "In our tests of r²SCAN on nine mostly stiff crystals without moments, the gap's dE/d ln V was on average 1.0 eV from the measured one and its dE/dP 7 meV per GPa, though a soft crystal's error per GPa can be many times that."}, "notes": ["The remaining notes are on the crystal's structure and ground state.", "The gap of a halide in r²SCAN+rVV10 is typically 25 to 35% too narrow, by our tests."], "caution": "Some of these results are doubtful; see the notes after them.", "structure": {"cell": {"a": 12.999, "b": 7.191, "c": 7.45, "beta": 126.02}, "sites": [["K", "4i", 0.241, 0, 0.7733], ["Ce", "2a", 0, 0, 0], ["Br", "4i", 0.2566, 0, 0.3504], ["Cl", "8j", 0.0485, 0.2519, 0.8051]], "relaxed_in": "r²SCAN+rVV10", "starting_structure": "a calculated one, made by putting other elements into a structure from the Materials Project or the Crystallography Open Database and relaxing it with the learned potential PET-OMat"}, "values": {"gap_slope_with_pressure_meV_per_GPa": 11.7, "gap_slope_with_log_volume_eV": -0.16, "least_direct_gap_slope_with_log_volume_eV": -0.17, "hydrostatic_bulk_modulus_GPa": 13.5}, "ground_state": {"method": "r²SCAN+rVV10", "program": "dft", "energy_above_hull_meV_per_atom": 31, "band_gap_eV": 1.77, "magnetic_order": "none"}, "notes_on_the_results": {"notes": ["With 2% less and more volume (steps of 0.02 in ln V), and the shape and atoms relaxed, the pressure changes by +0.29 and −0.25 GPa, which is a bulk modulus of 13.5 GPa. Each 1% of volume changes a by 0.20%, b by 0.32% and c by 0.40%, and the angles too.", "The r²SCAN+rVV10 gap changes by +4 meV when squeezed and by −3 meV when stretched, so dE/d ln V is −0.16 eV and dE/dP is 11.7 meV per GPa.", "The gap stays direct, so the least direct gap has nearly the same slope.", "A slope of under 1 eV in the volume is within the method's error, so even its sign is unsure."]}, "run_times": {"this_property": ["r²SCAN+rVV10 relaxation in a fixed cell, 9 runs (9 atoms, 144 k-points): from 6 s (2 steps) to 37 s (4 steps) on 16 vCPUs, summing to 2.4 min.", "r²SCAN+rVV10 single point with band energies, 3 runs (9 atoms, 36 k-points): from 6 s (bands at 52 k-points) to 9 s (bands at 51 k-points) on 16 vCPUs, summing to 22 s.", "Together these used 45 vCPU-minutes."]}}